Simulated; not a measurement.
{"formula": "NaGaH4", "space_group": "Cmcm", "property": "band gap", "method": {"name": "HSE06, without phonons or spin–orbit coupling, but for the values that name the coupling", "program": "dft"}, "notes": ["Coordinates of k are in the reciprocal axes of the conventional cell."], "values": {"band_gap_eV": 5.93, "gap_type": "indirect", "valence_top_at": "Γ", "conduction_bottom_at": "zone-boundary point k = (1, 0, 0)", "least_direct_gap_eV": 6.22, "least_direct_gap_at": "Γ", "band_gap_with_spin_orbit_eV": 5.93}, "structure": {"cell": {"a": 6.988, "b": 6.335, "c": 7.046}, "sites": [["Na", "4c", 0, 0.1545, 0.25], ["Ga", "4c", 0, 0.6572, 0.25], ["H", "8f", 0, 0.1924, 0.5709], ["H", "8g", 0.183, 0.51, 0.25]], "relaxed_in": "r²SCAN", "starting_structure": "a measured one from the Crystallography Open Database"}, "ground_state": {"method": "r²SCAN", "program": "dft", "energy_above_hull_meV_per_atom": 0, "band_gap_eV": 5.33, "magnetic_order": "none"}, "notes_on_the_results": {"notes": ["Spin–orbit coupling doesn't change the gap in r²SCAN on this structure, and so is taken not to change HSE06's."], "on_the_method": {"known_error": "In our tests on crystals other than halides to which it gave 4 to 6 eV, HSE06 missed 14 measured band gaps by 0.4 eV on average, nearly always too narrow, and 28 edges of absorption by as much, either way."}}, "run_times": {"this_property": ["HSE06 single point with band energies (12 atoms, 32 k-points, bands at 2 k-points): 9 s on 16 vCPUs (AMD EPYC).", "r²SCAN+SOC single point with band energies (12 atoms, 72 k-points, with a search for the band edges over many further k-points): 8 s on 16 vCPUs (AMD EPYC).", "Together these used 4.5 vCPU-minutes.", "Of these, the runs added for a study of the band edges with spin–orbit coupling (methods run: r²SCAN+SOC) used 2.1 vCPU-minutes.", "A calculation may also rest on runs that weren't added for it."]}}